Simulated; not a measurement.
{"material": "amorphous Ta₅₀Bi₂₆Nb₂₄ oxide", "nominal_atomic_percent": {"Bi": 8.02, "Nb": 7.41, "O": 69.14, "Ta": 15.43}, "how_its_cells_were_made": "The learned potential PET-MAD-S 1.6 cooled 6 melts of about 99 atoms (starting temperature 4200 to 4400 K) at 93 to 98 K/ps, with its pressure corrected to DFT's, to 45% of their starting temperature, and then to 300 K in a few ps. VASP, in r²SCAN+rVV10 without spin, then relaxed each glass's atoms and volume at 0 K. Springs kept the hot anions from pairing. So fast a quench leaves more disorder than a real glass has, and the composition may really crystallise or unmix.", "cell": "Number 4 of 6. One cell's values scatter about the glass's.", "atoms_in_the_cell": {"Bi": 8, "Nb": 7, "O": 67, "Ta": 15}, "structure": {"method": "A learned potential's quench, last relaxed in r²SCAN+rVV10 by our DFT code.", "cubic_cell_side_angstrom": 11.407, "positions_angstrom": {"Bi": [[5.76, 6.39, 8.67], [8.6, 4.43, 6.97], [10.96, 9.4, 1.35], [8.66, 10.45, 10.08], [3.07, 4.7, 1.35], [8.3, 4.1, 1.8], [11.17, 1.43, 0.09], [3.5, 4.9, 4.74]], "Nb": [[7.29, 6.79, 4.95], [4.54, 10.71, 1.18], [1.33, 8.25, 4.76], [2.62, 0.97, 6.6], [0.01, 10.23, 6.87], [8.57, 8.02, 7.42], [6.66, 8.04, 0.28]], "O": [[6.82, 3.2, 0.31], [8.26, 9.1, 0.3], [7.7, 4.58, 9.19], [4.59, 4.65, 8.07], [9.32, 6.44, 5.93], [4.05, 3.58, 10.7], [0.57, 1.8, 3.77], [8.41, 1.07, 10.82], [2.25, 6.44, 10.39], [11.09, 5.28, 9.93], [3.31, 8.67, 5.13], [10.05, 9.21, 7.86], [1.54, 9.64, 3.33], [5.86, 9.9, 0.2], [7.52, 6.47, 11.0], [6.05, 7.59, 1.9], [8.56, 6.76, 3.53], [8.62, 2.61, 5.49], [0.56, 6.65, 5.44], [1.49, 8.69, 6.83], [3.63, 2.64, 6.49], [3.14, 1.07, 4.59], [6.26, 2.78, 6.8], [9.27, 6.54, 8.54], [6.05, 2.21, 9.51], [11.03, 9.35, 5.3], [5.54, 7.32, 4.51], [2.46, 7.0, 3.66], [7.31, 2.76, 2.97], [10.06, 2.89, 1.97], [1.36, 11.18, 5.48], [0.36, 11.36, 1.92], [3.05, 9.26, 9.16], [10.46, 0.4, 7.05], [9.19, 3.83, 11.01], [4.85, 3.31, 4.25], [8.89, 2.31, 8.38], [7.39, 8.54, 8.69], [10.69, 4.7, 3.73], [4.26, 2.91, 1.77], [4.51, 7.66, 7.47], [7.06, 4.82, 4.89], [7.06, 6.46, 6.95], [5.97, 1.08, 4.43], [1.15, 2.05, 6.84], [4.95, 7.71, 10.6], [1.52, 0.5, 10.66], [3.07, 10.01, 0.07], [10.54, 10.56, 10.95], [10.01, 6.86, 0.13], [3.11, 0.46, 2.31], [0.03, 2.28, 9.44], [1.61, 11.08, 8.02], [0.7, 5.3, 1.36], [3.41, 7.57, 1.3], [10.67, 3.97, 7.14], [3.99, 10.78, 6.85], [3.52, 1.3, 8.53], [1.27, 2.77, 1.18], [2.16, 4.08, 3.35], [11.26, 7.7, 3.27], [4.48, 9.57, 2.69], [0.98, 8.27, 0.12], [5.54, 0.86, 1.73], [7.86, 8.52, 5.73], [4.29, 0.65, 10.89], [4.4, 5.66, 2.91]], "Ta": [[3.39, 9.04, 7.06], [10.4, 6.42, 4.3], [5.09, 2.34, 0.06], [1.58, 0.13, 3.46], [2.82, 11.24, 9.69], [4.19, 7.7, 3.16], [4.55, 1.64, 3.36], [0.35, 3.33, 2.72], [7.92, 2.69, 9.97], [3.08, 8.07, 10.94], [10.85, 2.23, 7.75], [6.95, 2.8, 4.83], [0.45, 6.32, 11.27], [9.15, 5.67, 10.19], [4.83, 2.85, 7.96]]}}, "density": {"method": "The volume that VASP's r²SCAN+rVV10 gave after the learned potential's quench.", "known_error": "It was 4% from the measured density (root mean square) in 45 oxide glasses and dense films.", "g_per_cm3": 6.83}, "thermal_conductivity": {"method": "Calculated by the harmonic theory of Allen and Feldman, in r²SCAN+rVV10 without spin, by our plane-wave PAW DFT code. That relaxed the cell's atoms again at its volume, to 0.003 eV/Å, and found its force constants by perturbation theory, at 500 eV and Γ. They were interpolated to 4×4×4 wavevectors, with the long-ranged forces of the Born charges. A mode's diffusivity sums its couplings to the others by the heat flux, and we gave that sum's delta function a Gaussian's standard deviation of 1.1 meV, which is four spacings of the lower half of the modes. The modes have Bose–Einstein statistics, and the structure is frozen at every temperature. Anharmonicity, the long free paths of sound waves, any electrons' heat and a film's interfaces are left out.", "known_error": "It usually reads low, and it failed its check on films. For about 55 bulk oxide glasses at room temperature, it gave a median 0.8 of the measured value, and 0.65 to 1.1 for eight in ten. About a quarter of those were measured as diffusivities, which we multiplied by our own heat capacities. For 19 oxide and nitride films the median was 0.8 too, but that range was 0.5 to 1.6, and it predicted the changes between one laboratory's films no better than assuming none. In–Zn and In–Ga–Zn oxides read 0.45 to 0.75, and no oxide of Hf or Zr could be checked. Other temperatures are nearly unchecked, and the cold values can be much lower still, as Si₃N₄'s was at 100 K.", "at_300_k_w_per_m_k": 0.603, "along_x_y_and_z_at_300_k_w_per_m_k": [0.604, 0.604, 0.6], "by_temperature_w_per_m_k": {"100 K": 0.303, "150 K": 0.411, "200 K": 0.495, "250 K": 0.557, "300 K": 0.603, "400 K": 0.662, "500 K": 0.696, "600 K": 0.716}}, "dielectric_response": {"method": "Perturbation theory in r²SCAN+rVV10 by our DFT code, on a shifted 2×2×2 mesh, with the ions' part from the harmonic modes at Γ. One soft mode can dominate that part in a cell.", "known_error": "These weren't themselves checked against measurements. In 356 oxide cells both constants were a median 2% above those of a method in VASP, whose static constant erred by about 25% against measured oxides. That one was 1.6 to 1.8 times too high for five of nine films with much La or Zr, and only 0.4 to 0.6 of the four highest measured constants, those of Nb₂O₅, SrTa₂O₆, LaLuO₃ and a bismuth borate.", "electronic_dielectric_constant": 4.37, "static_dielectric_constant": 23.1, "mean_born_charges_e": {"Bi": 4.33, "Nb": 6.02, "O": -2.48, "Ta": 5.96}}, "run_times": ["r²SCAN+rVV10 relaxation, perturbation theory with a field and Allen–Feldman sums in our DFT code (97 atoms): 460 s on 16 vCPUs (AMD EPYC)."]}